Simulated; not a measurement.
{"formula": "Sr2CeS4", "space_group": "Pbam", "property": "band gap", "method": {"name": "HSE06, without phonons or spin–orbit coupling, but for the values that name the coupling", "program": "dft", "known_error": "In our three tests on gaps that end in an empty f level, HSE06 without spin–orbit coupling lay 0 to 1.1 eV above the measured optical gap."}, "notes": ["HSE06's band edges were sought on its k-mesh, at points where the ground state's bands lie at or near their edges, and where its own levels pointed to a narrower gap. So a place that symmetry doesn't fix is usually taken from those bands, and is only rough.", "The change that spin–orbit coupling makes to the gap is from HSE06 made self-consistent with it.", "Coordinates of k are in the reciprocal axes of the conventional cell.", "The remaining notes are on the crystal's structure and ground state.", "r²SCAN leaves the 4f electron of trivalent Ce at the Fermi level, which can make an insulator a metal. A partly filled 4f shell has several states in r²SCAN, and a calculation can end in one that is up to 0.1 eV per atom above the lowest."], "caution": "The crystal's structure or ground state is in some doubt; see the notes after the results.", "values": {"band_gap_eV": 2.28, "gap_type": "indirect", "valence_top_at": "near k = (0.16, 0.24, 0)", "conduction_bottom_at": "zone-boundary point k = (0, 0, 0.5)", "least_direct_gap_eV": 2.39, "least_direct_gap_at": "zone-boundary point k = (0, 0, 0.5)", "band_gap_with_spin_orbit_eV": 2.22, "least_direct_gap_with_spin_orbit_eV": 2.33}, "structure": {"cell": {"a": 7.352, "b": 11.97, "c": 4.243}, "sites": [["Sr", "4g", 0.0842, 0.3166, 0], ["Ce", "2b", 0, 0, 0.5], ["S", "4g", 0.2316, 0.0482, 0], ["S", "4h", 0.1358, 0.7937, 0.5]], "relaxed_in": "r²SCAN+rVV10", "starting_structure": "a calculated one from the Alexandria database"}, "ground_state": {"method": "r²SCAN+rVV10", "program": "dft", "energy_above_hull_meV_per_atom": 22, "band_gap_eV": 1.36, "magnetic_order": "none"}, "notes_on_the_results": {"notes": ["The remaining notes are on the crystal's structure and ground state.", "Its Ce comes out tetravalent, with no moment, which is doubtful in a compound without N, O, F or Cl: in our tests Ce was trivalent in all 30 such compounds that had a gap and a measured structure, though most of their formulas ask for that. So the real crystal, if it exists, may have moments on Ce, and then a narrower gap or none, whatever the method's usual error."]}, "run_times": {"this_property": ["HSE06 single point with band energies (14 atoms, 48 k-points, bands at 2 k-points): 94 s on 32 vCPUs (Intel Xeon).", "HSE06 single point with band energies (14 atoms, 18 k-points, bands at 8 k-points): 2.3 min on 16 vCPUs (Intel Xeon).", "r²SCAN+SOC single point with band energies (14 atoms, 24 k-points, with a search for the band edges over many further k-points): 15 s on 16 vCPUs (Intel Xeon).", "HSE06+SOC single point with band energies (14 atoms, 18 k-points, bands at 3 k-points): 31 min on 16 vCPUs (Intel Xeon).", "r²SCAN single point, 2 runs (14 atoms): 13 s (30 k-points) and 39 s (120 k-points) on 4 vCPUs (Intel Xeon).", "r²SCAN single point with band energies (14 atoms, 30 k-points, bands at 68 k-points): 18 s on 16 vCPUs (Intel Xeon).", "r²SCAN single point with band energies, 4 runs (14 atoms, 30 k-points): from 19 s (bands at 20 k-points) to 28 s (bands at 33 k-points) on 4 vCPUs (Intel Xeon), summing to 90 s.", "Together these used 10 vCPU-hours."]}}